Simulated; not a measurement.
{"formula": "Be(NO3)2·4H2O", "space_group": "I-42d", "property": "band gap under pressure", "method": {"name": "r²SCAN+rVV10, from cells of slightly less and more volume with the shape and atoms relaxed, at 0 K", "program": "dft", "known_error": "In our tests of r²SCAN on nine mostly stiff crystals without moments, the gap's dE/d ln V was on average 1.0 eV from the measured one and its dE/dP 7 meV per GPa, though a soft crystal's error per GPa can be many times that."}, "notes": ["Its molecules, chains or layers are only weakly bound to one another, so the modulus, and any slope per GPa, is rough.", "The remaining notes are on the crystal's structure and ground state.", "In a crystal of molecules, the gap in r²SCAN+rVV10 was typically 35 to 45% narrower than by G₀W₀ in our tests."], "caution": "Some of these results are doubtful; see the notes after them.", "values": {"gap_slope_with_pressure_meV_per_GPa": 6.2, "gap_slope_with_log_volume_eV": -0.15, "least_direct_gap_slope_with_log_volume_eV": -0.25, "hydrostatic_bulk_modulus_GPa": 24.6}, "structure": {"cell": {"a": 11.509, "c": 6.046}, "sites": [["N", "8d", 0.3064, 0.25, 0.125], ["H", "16e", 0.0166, 0.1401, 0.7343], ["H", "16e", 0.1126, 0.6449, 0.4059], ["Be", "4a", 0, 0, 0], ["O", "8d", 0.196, 0.25, 0.125], ["O", "16e", 0.0336, 0.6124, 0.3953], ["O", "16e", 0.1413, 0.1578, 0.5848]], "relaxed_in": "r²SCAN+rVV10", "starting_structure": "a measured one from the Crystallography Open Database"}, "ground_state": {"method": "r²SCAN+rVV10", "program": "dft", "energy_above_hull_meV_per_atom": 0, "band_gap_eV": 4.16, "magnetic_order": "none"}, "notes_on_the_results": {"notes": ["With 2% less and more volume (steps of 0.02 in ln V), and the shape and atoms relaxed, the pressure changes by +0.53 and −0.46 GPa, which is a bulk modulus of 24.6 GPa. Each 1% of volume changes a by 0.19% and c by 0.63%.", "The r²SCAN+rVV10 gap changes by +3 meV when squeezed and by −3 meV when stretched, so dE/d ln V is −0.15 eV and dE/dP is 6.2 meV per GPa.", "The least direct gap changes by +5 meV when squeezed and by −5 meV when stretched, so its dE/d ln V is −0.25 eV and its dE/dP is 10.3 meV per GPa.", "A slope of under 1 eV in the volume is within the method's error, so even its sign is unsure.", "The remaining notes are on the crystal's structure and ground state.", "Its volume ends 5% smaller than in the measured structure from which it began. The calculation leaves out thermal and zero-point expansion."]}, "run_times": {"this_property": ["r²SCAN+rVV10 relaxation in a fixed cell, 7 runs (42 atoms, 96 k-points): from 8 s (2 steps) to 39 s (6 steps) on 16 vCPUs, summing to 3.0 min.", "r²SCAN+rVV10 single point with band energies, 3 runs (42 atoms, 24 k-points, bands at 32 k-points): 12 to 69 s each on 16 vCPUs (Intel Xeon), summing to 96 s.", "Together these used 73 vCPU-minutes."]}}